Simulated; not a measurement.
{"property": "core-level binding energies and their shifts (XPS)", "surface": "bare monoclinic ZrO₂(-111)", "species": "benzotriazole (benzotriazole), adsorbed whole. 2 of its N are each bonded to 1 Zr of the surface.", "structure_from": "r²SCAN+rVV10 in our DFT code relaxed it, after a search with a learned potential. It's the lowest structure found in which the adsorbate stays whole, and its reactions, which may lead lower, weren't searched for. In that functional it lies at -1.71 eV from the clean slab and the free adsorbate.", "series": ["Core levels after adsorption of aromatic rings on bare monoclinic ZrO₂(-111), changing the ring", "Core levels after adsorption of benzotriazole on bare oxides, changing the oxide"], "slab": "The slab was cut from the bulk crystal, with 3 trilayers, of which the lowest is held. Its back is bare and relaxed. Here its cell has 72 O, 36 Zr, 6 C, 3 N and 5 H in all, on 1.33 nm², which makes 0.75 of the added species per nm².", "definition": "A binding energy is the energy that takes one electron out of that atom's core shell, with the other electrons relaxed and the nuclei held, as in the main line of an X-ray photoelectron spectrum (XPS). It counts from the clean face's vacuum level, with the substrate's own lines held where they are on the clean face, as spectra are aligned in practice. A measured spectrum counts from the sample's Fermi level, and so lies several eV lower, so it's the distances between the lines here, the substrate's included, that compare with one. A shift is this line less the other, so that a positive one is a higher binding energy. Its initial-state part is the change in the depth of the shell's Kohn–Sham level without a hole, and its final-state part is the rest, which is negative where the hole is better screened. Satellites, multiplets and vibrations are left out.", "method": "Plane-wave PAW DFT in VASP 6.6.1, in r²SCAN, HSE06 and PBEsol, all on that one structure, with a cutoff of 450 eV, real-space projectors, Gaussian smearing of 0.05 eV, the Γ point, and the Coulomb kernel cut off across the vacuum. The PAW files are O, Zr_sv, C, N_GW and H. Each energy is the difference of two self-consistent total energies, with and without the hole (ΔSCF). The hole is spherical and has no spin, and the rest of the core is frozen. The runs have no spin. The electron leaves the slab. Our own classical correction turns the thin slab, with a hole in every cell, into a thick solid with one hole. It treats the hole as a charge in a layered dielectric (after Komsa and Pasquarello, Phys. Rev. Lett. 110, 095505, 2013), whose permittivity is the slab's own answer to a field in r²SCAN. With a hole the bands' fillings are held, with few or no empty bands, so VASP's warnings of too few bands and of their order are expected. The energy is minimised until a step gains under 3 meV, or for at most 16 steps (twice, if those still gain over 30), in PBEsol from the ground state's orbitals, and then in each other functional from the last one's. That aims at the state which grows out of the ground state, though where the hole pulls an empty level down, electrons can drift into it. Charges are Bader's, from critic2, and count the hole's own. They're only a rough guide to a shift, since a hole makes its atom's basin swell, and the border between two atoms of one element moves easily. So a species' gain of Bader electrons overstates what the hole draws from the slab, most of all where its atom is bonded to the surface. A bond here is a distance within about 0.4 Å of the sum of two covalent radii.", "scale": "The calculation gives only differences, so each functional is made to match one measured line of each element, which no shift depends on: N 1s at 405.52 eV in NH3 gas (as given by Jana and Herbert, 2023); C 1s at 290.84 eV in CH4 gas (as given by Wang and Chong, 2025); Zr 3d5/2 at 178.8 eV from the Fermi level in zirconium (as given by the X-Ray Data Booklet), with HSE06 made to match r²SCAN on ZrCl4 gas instead; O 1s at 539.9 eV in H2O gas (as given by Ozaki et al., 2016). ", "known_errors": "Our lab check was on OH, water and small molecules on oxides, half of them on TiO₂. r²SCAN missed 14 measured shifts between two lines of one element in one sample by 0.30 eV on average, or 11% of their mean size (HSE06 by 0.31 eV and PBEsol by 0.29 eV), and by 1.1 at most, and had the right sign in 14 of the 14 of 0.2 eV or more. It missed 4 distances between lines of unlike elements by 0.34 eV on average, or 0.16% (HSE06 by 0.26 eV and PBEsol by 0.53 eV), and by 0.5 at most. That met our own marks. It had no case like this one, with such a species on this sort of substrate, so these values' errors may be larger. A transition metal's own line in a compound is less sure: r²SCAN missed 6 measured shifts of Ti, Cr, Fe and Co between gases by 0.45 eV on average, or 18% (HSE06 by 0.30 eV). The scale of Zr is set in a metallic crystal, and carries over to other materials less well. On such scales r²SCAN's binding energies of gases were off from measurements by -0.1 to +0.1 eV for Sn, -1.2 to -0.3 eV for Ti, -1.1 to -0.3 eV for Cr, +0.3 to +0.4 eV for Fe and +0.2 to +0.9 eV for Co (at most 0.3%), and no other element was tested. A distance between such a line and another element's has that error too, and shifts between like compounds should be surer. On the molecules by which we chose the PAW files, r²SCAN's shifts differed on average from those of all-electron PySCF, whose whole core relaxes, by 0.04 eV for N (1%; 8 molecules; 0.02 eV in the final-state part alone), 0.05 eV for C (1%; 10 molecules; 0.03 eV in the final-state part alone), 0.05 eV for Zr (2%; 4 molecules; 0.05 eV in the final-state part alone) and 0.03 eV for O (2%; 8 molecules; 0.05 eV in the final-state part alone). In tests on a few insulators and semiconductors, a line moved by 0.03 eV on average and 0.16 at most with the holes twice as far apart, at the same coverage (21 holes, in PBEsol); by 0.03 eV on average and 0.10 at most with a thicker slab (9 holes, in PBEsol); by 0.01 eV on average and 0.08 at most with a finer k-mesh (15 holes, in PBEsol); by 0.03 eV on average and 0.13 at most with a cutoff of 600 eV and exact projectors (9 holes, in r²SCAN). Between our thin slabs of one compound, the distance of the substrate's own lines from each other varies by up to about 0.4 eV (0.7 in SrTiO₃). No shift of a surface species from a free molecule was checked against measurements, and such a one also has the error of the face's vacuum level. The lines are for this coverage, and include the field of the species in the other cells. In three PBEsol tests outside metals, a quarter of the coverage moved a line by 0.14 to 0.37 eV, or 14 to 27% of the species' change to the vacuum level. A line also depends on its structure: bonds 0.02 Å shorter moved one molecule's Hf 4f by 0.22 eV.", "substrate": {"about": "Its own lines are of a hole on one atom near the clean slab's middle, which is only 4 Å under its outermost atoms, moved by their initial-state shifts to the mean of that element's atoms there.", "binding_energy_eV": {"Zr 3d5/2": {"r²SCAN": 186.73, "HSE06": 186.76, "PBEsol": 186.43}, "O 1s": {"r²SCAN": 535.15, "HSE06": 535.18, "PBEsol": 535.34}}, "standard_deviation_of_those_atoms'_levels_in_r²SCAN_eV": {"Zr": 0.09, "O": 0.29}, "electronic_permittivity_in_the_slab's_middle_in_r²SCAN": 4.9, "change_of_the_vacuum_level_from_the_clean_face's_in_r²SCAN_eV": -1.22}, "lines": [{"line": "N 1s", "atom": "N1", "which_is": "N in benzotriazole, bonded to N and C, and to Zr of the surface", "atoms_like_it_with_itself": 1, "bond_lengths_ang": {"N": [1.31], "C": [1.37], "surface Zr": [2.48]}, "height_over_the_clean_face's_outermost_heavy_atom_ang": 0.9, "doubt": "Its energy was slow to settle, probably as electrons drifted into a level that the hole pulls down. So every functional's value may include some or all of that transfer, and a measured line may be split, or lie higher. ", "binding_energy_eV": {"r²SCAN": 405.84, "HSE06": 406.03, "PBEsol": 405.87}, "shifts": [{"from": "free benzotriazole's N bonded to N and C", "eV": {"r²SCAN": 0.66, "HSE06": 0.71, "PBEsol": 0.61}, "initial-state_part_in_r²SCAN_eV": 2.22, "final-state_part_in_r²SCAN_eV": -1.56}], "in_r²SCAN": {"bader_charge_without_and_with_the_hole_e": [-0.7, -0.8], "species'_gain_of_bader_electrons_with_the_hole": 0.23, "correction_for_the_hole's_images_already_included_eV": 2.58}}, {"line": "C 1s", "atom": "C2", "which_is": "C in benzotriazole, bonded to N and 2 C", "atoms_like_it_with_itself": 2, "bond_lengths_ang": {"N": [1.37], "C": [1.4, 1.41]}, "height_over_the_clean_face's_outermost_heavy_atom_ang": 1.8, "binding_energy_eV": {"r²SCAN": 291.76, "HSE06": 291.87, "PBEsol": 291.79}, "shifts": [{"from": "free benzotriazole's C bonded to N and 2 C (the one at 291.17 eV in r²SCAN, 1.38, 1.40 and 1.41 Å from its heavy neighbours)", "eV": {"HSE06": 0.63, "PBEsol": 0.5}, "initial-state_part_in_r²SCAN_eV": 1.8, "final-state_part_in_r²SCAN_eV": -1.21}], "in_r²SCAN": {"bader_charge_without_and_with_the_hole_e": [0.39, -0.81], "species'_gain_of_bader_electrons_with_the_hole": 0.15, "range_of_the_like_atoms'_initial-state_shifts_from_this_one_eV": [0.0, 0.34], "correction_for_the_hole's_images_already_included_eV": 2.68}}, {"line": "N 1s", "atom": "N3", "which_is": "N in benzotriazole, bonded to 2 N, and to Zr of the surface", "atoms_like_it_with_itself": 1, "bond_lengths_ang": {"N": [1.31, 1.32], "surface Zr": [2.59]}, "height_over_the_clean_face's_outermost_heavy_atom_ang": 1.0, "doubt": "Its energy was slow to settle, probably as electrons drifted into a level that the hole pulls down. So every functional's value may include some or all of that transfer, and a measured line may be split, or lie higher. ", "binding_energy_eV": {"r²SCAN": 406.85, "HSE06": 407.04, "PBEsol": 406.87}, "shifts": [{"from": "free benzotriazole's N bonded to 2 N", "eV": {"r²SCAN": 0.7, "HSE06": 0.74, "PBEsol": 0.65}, "initial-state_part_in_r²SCAN_eV": 2.18, "final-state_part_in_r²SCAN_eV": -1.48}], "in_r²SCAN": {"bader_charge_without_and_with_the_hole_e": [-0.12, -0.41], "species'_gain_of_bader_electrons_with_the_hole": 0.2, "correction_for_the_hole's_images_already_included_eV": 2.63}}, {"line": "N 1s", "atom": "N4", "which_is": "N in benzotriazole, bonded to H, N and C", "atoms_like_it_with_itself": 1, "bond_lengths_ang": {"H": [1.01], "N": [1.32], "C": [1.36]}, "height_over_the_clean_face's_outermost_heavy_atom_ang": 1.9, "binding_energy_eV": {"r²SCAN": 407.51, "HSE06": 407.61, "PBEsol": 407.48}, "shifts": [{"from": "free benzotriazole's N bonded to H, C and N", "eV": {"r²SCAN": 0.58, "HSE06": 0.64, "PBEsol": 0.5}, "initial-state_part_in_r²SCAN_eV": 1.86, "final-state_part_in_r²SCAN_eV": -1.28}], "in_r²SCAN": {"bader_charge_without_and_with_the_hole_e": [-0.82, -0.94], "species'_gain_of_bader_electrons_with_the_hole": 0.16, "correction_for_the_hole's_images_already_included_eV": 2.65}}, {"line": "C 1s", "atom": "C5", "which_is": "C in benzotriazole, bonded to H and 2 C", "atoms_like_it_with_itself": 4, "bond_lengths_ang": {"H": [1.08], "C": [1.38, 1.41]}, "height_over_the_clean_face's_outermost_heavy_atom_ang": 3.0, "binding_energy_eV": {"r²SCAN": 290.82, "HSE06": 290.91, "PBEsol": 290.83}, "shifts": [{"from": "free benzotriazole's C bonded to H and 2 C (the one at 290.48 eV in r²SCAN, 1.38 and 1.41 Å from its heavy neighbours)", "eV": {"r²SCAN": 0.34, "HSE06": 0.39, "PBEsol": 0.27}, "initial-state_part_in_r²SCAN_eV": 1.42, "final-state_part_in_r²SCAN_eV": -1.08}], "in_r²SCAN": {"bader_charge_without_and_with_the_hole_e": [-0.04, -1.21], "species'_gain_of_bader_electrons_with_the_hole": 0.14, "range_of_the_like_atoms'_initial-state_shifts_from_this_one_eV": [0.0, 0.27], "correction_for_the_hole's_images_already_included_eV": 2.77}}, {"line": "Zr 3d5/2", "atom": "Zr6", "which_is": "surface Zr bonded to 6 O, and to N of the species", "atoms_like_it_with_itself": 2, "bond_lengths_ang": {"O": [2.05, 2.12, 2.13, 2.15, 2.18, 2.21], "species N": [2.48]}, "height_over_the_clean_face's_outermost_heavy_atom_ang": -1.4, "binding_energy_eV": {"r²SCAN": 186.8, "HSE06": 186.84, "PBEsol": 186.48}, "shifts": [{"from": "the substrate's own line", "eV": {"r²SCAN": 0.07, "HSE06": 0.08, "PBEsol": 0.05}, "initial-state_part_in_r²SCAN_eV": 0.04, "final-state_part_in_r²SCAN_eV": 0.03}], "in_r²SCAN": {"bader_charge_without_and_with_the_hole_e": [2.63, 2.68], "range_of_the_like_atoms'_initial-state_shifts_from_this_one_eV": [0.0, 0.1], "correction_for_the_hole's_images_already_included_eV": 2.24}}], "agreement_of_the_functionals": {"shifts_whose_sign_they_agree_on": 5, "shifts_whose_sign_they_disagree_on": 0, "other_shifts_within_0.1_eV_of_zero_in_one_or_more": 1, "their_mean_span": "0.10 eV, or 21% of the shifts' mean size"}, "clean_face's_top_atoms'_binding_energies_in_r²SCAN_eV": ["Zr bonded to 6 O, 1.4 Å deep: 186.75", "Zr bonded to 7 O, 1.4 Å deep: 186.50"], "structure": {"about": "In Å, with z along the outward normal. The atoms with lines are numbered, and the rest of the species and the slab's nearest atoms follow.", "cell_ang": [[11.97, 0.0, 0.0], [-4.981, 11.115, 0.0], [0.0, 0.0, 23.0]], "atoms": ["N1 0.00 0.00 0.00", "C2 0.83 0.65 0.87", "N3 -1.18 0.56 0.05", "N4 -1.15 1.55 0.93", "C5 2.75 1.37 2.04", "Zr6 0.53 -0.73 -2.31", "C 2.01 2.44 2.60", "C 0.67 2.62 2.33", "C 0.09 1.70 1.46", "C 2.18 0.45 1.18", "H 3.80 1.27 2.29", "H 2.52 3.13 3.25", "H 0.11 3.44 2.76", "H -1.91 2.22 0.88", "H 2.73 -0.38 0.76", "O -1.43 -1.28 -2.03", "O 0.95 -2.73 -2.87", "O 1.78 0.83 -3.04", "O 2.46 -1.18 -1.48", "O 0.16 -0.83 -4.46", "O -0.67 1.13 -2.46", "Zr -2.63 0.49 -2.09", "O -0.52 3.50 -0.95", "O -3.25 2.61 -1.39", "O 5.16 -0.14 -0.91", "Zr 3.65 0.77 -1.83", "Zr 1.29 -2.67 -4.97", "Zr 1.46 0.79 -5.21", "O 2.47 2.68 -1.39", "O -3.84 -1.07 -1.35", "Zr 0.61 2.75 -2.43", "O 2.60 -1.09 -5.11", "Zr 3.01 -3.19 -2.09", "Zr -2.01 4.49 -1.86"]}, "run_times": ["the ground state of a slab in VASP, in PBEsol and then r²SCAN and then HSE06, with its answer to a field (122 atoms): 2,910 s on 16 vCPUs (AMD EPYC).", "a core hole of a slab in VASP, in PBEsol and then r²SCAN and then HSE06, 6 runs (122 atoms): 1,502 to 2,505 s each on 16 vCPUs (AMD EPYC, Intel Xeon)."]}